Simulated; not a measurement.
{"formula": "Co4Ni4Rh", "space_group": "I4/mmm", "property": "orbital make-up of the electronic states", "method": {"name": "r²SCAN, with Löwdin's projections of the states", "program": "our DFT code", "known_error": "In our tests on 61 crystals, our DFT code and VASP agreed within 0.05 eV on a centre and 1 point on a share nine times in ten, but another choice of orbitals often changes a share by 10 to 60% of itself, and typically moves a centre by 0.1 eV, or by 0.3 for an early metal's d and 0.7 for a metal's p."}, "notes": ["Our DFT code projects the states on free atoms' orbitals, made orthogonal by Löwdin's method, and our own script averages over energy, so counts and shares are approximate.", "A shell's centre is the mean energy of the middle 80% of its filled states, over all its element's atoms, and its marks are the means around their 10% and 90% points. Its count includes its share of the bonds, so a formally empty shell has one too.", "Energies are from the Fermi level, and states are counted down to −12 eV. A shell may have gaps between its marks, so its centre is a mean and needn't be a level. Weight in a distant band can pull a mark far out, and the centre too.", "Densities of states are of both spins, and are converged to about 5%, except beside narrow peaks and in dips. Those at the Fermi level are averaged over about 0.1 eV, so beside a steep edge they take in its tail.", "The rest of the states lies in shells that aren't named, such as most elements' outer s, or in no orbital, as between the atoms. Most metals' empty p shells aren't projected on, so their neighbours' counts and shares take in part of that weight.", "The remaining notes are on the crystal's structure and ground state.", "r²SCAN puts the magnetic metals Cr, Fe and Co too low in energy beside many of their compounds, so one that has been made can seem unstable, most of all where that element is among its competing phases.", "r²SCAN can give a metal moments that are too large, or that the real one lacks, and can choose the wrong order."], "caution": "The crystal's structure or ground state is in some doubt; see the notes after the results.", "structure": {"cell": {"a": 7.465, "c": 3.572}, "sites": [["Co", "8h", 0.3288, 0.3288, 0], ["Ni", "8i", 0.3378, 0, 0], ["Rh", "2a", 0, 0, 0]], "relaxed_in": "r²SCAN", "starting_structure": "a calculated one from the Alexandria database"}, "values": {"filled_shells": {"Co 3d": {"electrons_per_atom": 7.7, "centre_eV": -2.86, "lower_mark_eV": -5.0, "upper_mark_eV": -0.8}, "Ni 3d": {"electrons_per_atom": 8.8, "centre_eV": -2.27, "lower_mark_eV": -4.3, "upper_mark_eV": -0.8}, "Rh 4d": {"electrons_per_atom": 8.4, "centre_eV": -3.28, "lower_mark_eV": -5.5, "upper_mark_eV": -0.9}}, "states_at_the_fermi_level_per_eV_per_atom": 0.95, "mean_states_per_eV_per_atom_in_ranges_from_the_fermi_level": {"−1.5 to 0 eV": 1.57, "−0.3 to 0 eV": 1.06, "0 to 0.3 eV": 0.88, "0 to 1.5 eV": 0.95}, "shares_at_the_fermi_level_percent": {"Co 3d": 42, "Ni 3d": 41, "Rh 4d": 7, "the rest": 9}, "states_at_the_fermi_level_per_eV_per_atom_of_its_element": {"Co 3d": 0.9, "Ni 3d": 0.87, "Rh 4d": 0.62}}, "ground_state": {"method": "r²SCAN", "program": "our DFT code", "energy_above_hull_meV_per_atom": 28, "magnetic_order": "ferromagnetic"}, "notes_on_the_results": {"notes": ["Within 1.5 eV of the Fermi level the density of states, per eV and atom and averaged over about 0.1 eV, is highest (2.77) at −1.30 eV. Within 1.5 eV of the Fermi level it is lowest (0.36) at the upper end of that range.", "The remaining notes are on the crystal's structure and ground state.", "The ground state leaves out spin–orbit coupling, which is strong on Rh, and can change or remove the moments, and with them the order and any gap."]}, "run_times": {"this_property": ["Our DFT code, r²SCAN single point with density of states (9 atoms, 11×11×11 k-mesh, 20×20×20 k-mesh for the density of states, spin-polarised): 92 s on 16 vCPUs (AMD EPYC)."]}}